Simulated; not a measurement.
{"formula": "SrRuO3", "space_group": "Cm", "property": "electronic permittivity and Born charges", "method": {"name": "HSE06 perturbation theory, with the ions held, on the structure from r²SCAN, in its magnetic order", "program": "dft", "known_error": "In our tests of HSE06 on 15 magnetic insulators, beside four in which it gave no value or didn't finish, the electronic permittivity was typically 6% from the measured one, and no crystal's mean error was much over 10%, except in two compounds of Eu, whose values were 20 and 51% too high, but no tested crystal had a moment on a 4d or 5d metal."}, "notes": ["The structure's stability wasn't tested in HSE06.", "The remaining notes are on the crystal's structure and ground state.", "r²SCAN can choose the wrong magnetic order, or give one to a crystal that really has none."], "caution": "Some of these results are doubtful; see the notes after them.", "values": {"electronic_permittivity": null, "refractive_index": null, "principal_refractive_indices": null, "birefringence": null, "reflectance_below_the_gap": null, "electronic_polarisability_Å3_per_formula_unit": null, "electronic_permittivity_tensor": null, "born_charges_e": null}, "structure": {"cell": {"a": 9.698, "b": 5.607, "c": 7.668, "beta": 113.41}, "sites": [["Sr", "2a", 0, 0, 0], ["Sr", "2a", 0.1979, 0, 0.6389], ["Sr", "2a", 0.42, 0, 0.2804], ["Ru", "2a", 0.5797, 0, 0.7977], ["Ru", "2a", 0.7222, 0, 0.1471], ["Ru", "2a", 0.8164, 0, 0.4994], ["O", "2a", 0.5025, 0, 0.004], ["O", "2a", 0.6497, 0, 0.5942], ["O", "2a", 0.9411, 0, 0.3426], ["O", "4b", 0.1999, 0.2475, 0.3148], ["O", "4b", 0.2358, 0.2629, 0.9587], ["O", "4b", 0.4316, 0.2573, 0.6811]], "relaxed_in": "r²SCAN", "starting_structure": "a calculated one from the Open Quantum Materials Database"}, "ground_state": {"method": "r²SCAN", "program": "dft", "energy_above_hull_meV_per_atom": 51, "magnetic_order": "antiferromagnetic"}, "notes_on_the_results": {"notes": ["The numbers that follow are only as calculated, and are too unsure to count as results. The response to a field didn't converge with the k-points of our usual mesh, and a run on a finer one gave no result.", "Electronic permittivity ε∞, with the ions held: 7.48 along b, and from 5.56 to 15.19 in the plane of a and c, with a mean of 9.41. Well below the gap and above the vibrations, the mean gives a refractive index of 3.068, and the birefringence is 1.539.", "Born charges in e, as means over directions, with their range over an element's sites: Sr +2.70 to +2.92, Ru +4.27 to +4.51, O −3.26 to −1.93.", "Where the gap without exact exchange is narrow or closed, as it is here, HSE06's electronic permittivity can be far off.", "The remaining notes are on the crystal's structure and ground state.", "The crystal's relaxation began in space group R-3m with 15 atoms in the primitive cell, and didn't keep that symmetry.", "The crystal lies 51 meV per atom above another structure of this formula, one from the Materials Project in space group Pnma.", "Against the structure on which the magnetic orders were first compared, the lowest one's relaxation strains the crystal by up to 2.0% and shifts atoms by up to 0.52 Å.", "Without a U, the gap in r²SCAN of a compound with moments on an open d shell can be several times too narrow.", "The ground state leaves out spin–orbit coupling, which is strong on Ru, and can change or remove the moments, and with them the order and any gap."]}, "run_times": {"this_property": ["HSE06 single point (30 atoms, 24 k-points, spin-polarised): 2.4 min on 16 vCPUs (AMD EPYC).", "HSE06 DFPT permittivity and Born charges with their ground state (30 atoms, 24 k-points, spin-polarised): 2.3 h on 32 vCPUs (AMD EPYC).", "PBEsol+U single point, 2 runs (30 atoms, 24 k-points, spin-polarised): 30 to 42 s each on 4 vCPUs (AMD EPYC).", "PBEsol+U single point (30 atoms, 100 k-points, spin-polarised): 34 s on 16 vCPUs (AMD EPYC).", "PBEsol+U search for the lowest filling of the orbitals (30 atoms, 9 k-points, spin-polarised, light settings): 1.8 min on 4 vCPUs (AMD EPYC).", "PBEsol+U single point with band energies, 3 runs (30 atoms, 100 k-points, spin-polarised): from 32 s (bands at 11 k-points) to 2.0 min (bands at 130 k-points) on 16 vCPUs (AMD EPYC), summing to 3.4 min.", "HSE06 DFPT permittivity and Born charges with their ground state, unfinished (30 atoms, 90 k-points, spin-polarised): 17 h on 32 vCPUs (AMD EPYC).", "Together these used 621 vCPU-hours."]}}